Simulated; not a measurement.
{"formula": "CaMgGe", "space_group": "P4/nmm", "property": "relaxed structure and formation energy", "method": {"name": "r²SCAN", "program": "dft", "known_error": "On alloys and other crystals with few anions or none in our tests, it missed measured formation enthalpies by 0.05 eV per atom and volumes by 1.5% on average. Its competing phases and elements may have used any of our builds. Put on one zero, their energies agreed within 0.13 meV per atom in nine of ten, but about one magnetic run in fifty ended in another state."}, "notes": ["A learned potential took the relaxation's first steps, and DFT finished it. No distortion of lower symmetry was looked for, except any that an order of spins or orbitals brings, so the crystal may be unstable against one.", "The hull is built from a list of measured and predicted phases of these elements, in the same method. Most of those were relaxed by a learned potential and then loosely by DFT, which in a few left the potential's cell as it was.", "The formation energy is relative to fcc Ca, hcp Mg and diamond Ge."], "caution": "Some of these results are doubtful; see the notes after them.", "structure": {"origin_choice": 2, "cell": {"a": 4.4, "c": 7.309}, "sites": [["Ca", "2c", 0.25, 0.25, 0.346], ["Mg", "2a", 0.75, 0.25, 0], ["Ge", "2c", 0.25, 0.25, 0.7668]], "relaxed_in": "r²SCAN", "before_relaxation": {"source": "a calculated one from the Alexandria database", "space_group": "P4/nmm", "origin_choice": 2, "cell": {"a": 4.414, "c": 7.377}, "sites": [["Ca", "2c", 0.25, 0.25, 0.3453], ["Mg", "2a", 0.75, 0.25, 0], ["Ge", "2c", 0.25, 0.25, 0.7645]]}}, "values": {"formation_energy_eV_per_atom": -0.637, "energy_above_hull_meV_per_atom": 23, "cohesive_energy_eV_per_atom": 3.2, "band_gap_eV": 0.36, "gap_is_direct": false, "least_direct_gap_eV": 0.39, "density_g_per_cm3": 3.22, "volume_Å3_per_atom": 23.58, "magnetic_order": "none", "dimensions_of_bonding": 3, "is_polar": false, "nearest_neighbours_Å": {"Mg–Ge": 2.78, "Ca–Ge": 3.08}, "neighbours": {"Ca": "5 Ge (1 at 3.08 and 4 at 3.22 Å), 4 Mg at 3.35 Å and 4 Ca at 3.84 Å", "Mg": "4 Ge at 2.78 Å, 4 Mg at 3.11 Å and 4 Ca at 3.35 Å", "Ge": "4 Mg at 2.78 Å and 5 Ca (1 at 3.08 and 4 at 3.22 Å)"}, "lowest_mixture_of_other_formulas": [{"formula": "Ca3Mg4Ge4", "space_group": "Immm", "share_of_atoms": 0.733, "formation_energy_eV_per_atom": -0.577, "structure_is_from": "Alexandria"}, {"formula": "Ca2Ge", "space_group": "Pnma", "share_of_atoms": 0.2, "formation_energy_eV_per_atom": -0.723, "structure_is_from": "the Materials Project"}, {"formula": "Mg", "share_of_atoms": 0.067}], "energy_above_that_mixture_meV_per_atom": -70}, "notes_on_the_results": {"notes": ["With a gap as narrow as this crystal's, r²SCAN can put the wrong valley lowest, as it does in Ge.", "The crystal lies 23 meV per atom above another structure of this formula, one from the Materials Project in space group Pnma. That structure has a formation energy of −0.661 eV per atom and 23.1 Å³ per atom, and is listed with 12 atoms in its primitive cell. On its own mesh of k-points, that structure's gap is 0.3 eV in r²SCAN (a full calculation, which looks between those k-points, may find it up to 1 eV narrower, or closed). The Materials Project or the COD lists a sample in that space group.", "The relaxed crystal is itself among the listed phases, one built by analogy with a form of BaMgGe.", "No moments survive from a start with parallel spins.", "The band gap is indirect, from Z to Γ. The least direct gap lies at Γ.", "In r²SCAN, a gap as narrow as this crystal's is often half the real one, or less."]}, "run_times": {"relaxation_and_ground_state": ["The learned potential PET-MAD, first guess at the structure, which DFT may not use (6 atoms): 12 s on 4 vCPUs (AMD EPYC).", "r²SCAN single point, 4 runs (6 atoms): from 4 s (96 k-points, light settings) to 10 s (294 k-points) on 4 vCPUs (AMD EPYC), summing to 30 s.", "r²SCAN relaxation (6 atoms, 128 k-points, 5 steps): 9 s on 4 vCPUs (AMD EPYC).", "r²SCAN single point with band energies, 6 runs (6 atoms, 150 k-points): from 5 s (bands at 12 k-points) to 9 s (bands at 10 k-points) on 4 vCPUs (AMD EPYC), summing to 44 s.", "Together these used 6.3 vCPU-minutes."]}}